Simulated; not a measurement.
{"formula": "PbS", "space_group": "P6_3mc", "property": "spin–orbit splittings at the band edges", "method": {"name": "r²SCAN with spin–orbit coupling", "program": "dft", "known_error": "In our tests on 11 semiconductors with no atom heavier than tellurium, r²SCAN's split-off energies were typically 5% under the measured ones (in Carrier and Wei, arXiv:cond-mat/0403409), while its gaps are usually too narrow, and its spin splittings have had only one test against measurement (Sakano et al., arXiv:1205.3005)."}, "notes": ["The bands, and so the gap, were made self-consistent with spin–orbit coupling, with no atom moved.", "Coordinates of k are in the reciprocal axes of the conventional cell.", "The remaining notes are on the crystal's structure and ground state.", "The ground state's two gaps alone don't show whether spin–orbit coupling has inverted the bands.", "Without spin–orbit coupling, the gap in r²SCAN+rVV10 of a compound of Pb, Bi or Po can be far wider than the real one, as it is in PbTe and Bi₂Te₃.", "With spin–orbit coupling a gap in r²SCAN+rVV10 is usually too narrow, unless the bands are inverted, so it needn't be nearer the real one than the gap without."], "caution": "Some of these results are doubtful; see the notes after them.", "structure": {"cell": {"a": 4.085, "c": 7.473}, "sites": [["Pb", "2a", 0, 0, 0], ["S", "2b", "1/3", "2/3", 0.2136]], "relaxed_in": "r²SCAN+rVV10", "starting_structure": "a calculated one from the Open Quantum Materials Database"}, "values": {"r²SCAN_gap_without_the_coupling_eV": 0.56, "r²SCAN_gap_with_the_coupling_eV": 0.29, "valence_top_at": "near k = (0.06, 0, 0)", "conduction_bottom_at": "near k = (0.49, 0, 0)", "valence_spin_splitting_meV": 130, "conduction_spin_splitting_meV": 8, "conduction_spin_splitting_coefficient_α_eV_Å": 0.36}, "measured": ["Measured on PbS (NaCl type, Fm-3m): band gap 0.42 eV.", "Measured on PbS (Fm-3m): band gap 0.41 eV (direct)."], "ground_state": {"method": "r²SCAN+rVV10", "program": "dft", "energy_above_hull_meV_per_atom": 65, "magnetic_order": "none"}, "notes_on_the_results": {"notes": ["In so narrow a gap the coupling may have inverted the bands, which this calculation doesn't check.", "Without the coupling, neither edge is a threefold level that lies clear of the other bands, so no split-off energy is given.", "Spins at the valence edge: the band's two branches lie 129 meV apart. The edge lies 0.096 Å⁻¹ from Γ, where time reversal makes them meet, and 108 meV higher than the band there. The mean of the two branches is higher at the edge too, and without the coupling the edge already lies 0.07 Å⁻¹ from Γ. So it has been moved by something besides the splitting, and no linear coefficient describes it. Close to Γ the band's branches part by 2αk, with α of 0.74 eV Å across [0 0 1] and next to nothing along it, which doesn't count as the edge's.", "Spins at the conduction edge: the band's two branches lie 8.4 meV apart. The edge lies 0.025 Å⁻¹ from M, where time reversal makes them meet, and 1.3 meV lower than the band there. Near M they part by 2αk, with a linear coefficient α of 0.36 eV Å along [0 1 0], 0.17 along [2 1 0], and next to nothing at right angles to both. The edge's offset is partly in a direction with less splitting, and parts the levels only as 0.012 Å⁻¹ would at the largest α. The spins circle round the point at right angles to k, in Rashba's pattern. Their component along any one axis makes up at most 80% of their squared length, with each direction of k weighted by its splitting squared. The points that are equivalent to it, or nearly, have other axes, and over them all the share is 50%. Rashba's pattern makes up 90% of the spins' squared length, with the same weights.", "The remaining notes are on the crystal's structure and ground state.", "The crystal lies 65 meV per atom above another structure of this formula, a measured one (COD 9013402) in space group Fm-3m."]}, "run_times": {"this_property": ["r²SCAN single point, 2 runs (4 atoms): 3 s (108 k-points) and 4 s (405 k-points) on 4 vCPUs (AMD EPYC).", "r²SCAN single point with band energies, 3 runs (4 atoms, 320 k-points): from 5 s (bands at 18 k-points) to 7 s (bands at 109 k-points) on 4 vCPUs (AMD EPYC), summing to 17 s.", "r²SCAN+SOC single point with band energies (4 atoms, 196 k-points, with a search for the band edges over many further k-points): 10 s on 16 vCPUs (AMD EPYC).", "Together these used 4.3 vCPU-minutes."]}}